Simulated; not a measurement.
{"formula": "CuAlS2", "space_group": "I-42d", "property": "vacancy", "of": {"defect": "Al vacancy", "ends_as": "Cu on Al's site beside a vacancy of Cu", "charge": 0}, "method": {"name": "r²SCAN supercell, relaxed in a fixed cell", "program": "dft", "known_error": "In 25 pure metals the vacancy's energy was 0.3 eV from the measured one on average and up to 1.1 eV off, and five vacancies other than O's in compounds with a gap were 0.2 to 1.1 eV too low; no alloy or metallic compound was checked, and of magnetic compounds only two oxides, whose O vacancies were 0.3 and 0.9 eV too high."}, "notes": ["It is in a supercell of 64 atoms that repeats every 10.6 Å.", "In the compound the chemical potential of Al is at most its element's, and wherever it is lower, the vacancy costs less by as much.", "Only the neutral defect was calculated, though in a crystal with a gap a charged one may cost less.", "The remaining notes are on the crystal's structure and ground state.", "r²SCAN puts Cu's and Ag's filled d levels too high, so such a compound's gap is typically 0.6 to 1.1 eV too narrow, and can close."], "caution": "Some of these results are doubtful; see the notes after them.", "values": {"formation_energy_with_its_atom_put_in_its_element_eV": 3.88, "the_same_with_no_atom_moved_eV": 5.08, "element_as": "fcc Al (space group Fm-3m)", "change_of_net_moment_muB": null}, "structure": {"cell": {"a": 5.295, "c": 10.475}, "sites": [["Cu", "4a", 0, 0, 0], ["Al", "4b", 0, 0, 0.5], ["S", "8d", 0.2569, 0.25, 0.125]], "relaxed_in": "r²SCAN", "starting_structure": "a measured one from the Crystallography Open Database"}, "ground_state": {"method": "r²SCAN", "program": "dft", "energy_above_hull_meV_per_atom": 0, "magnetic_order": "none"}, "notes_on_the_results": {"notes": ["Relaxing moves the nearest atoms: 4 S by 0.01 Å outwards. One Cu atom moves into the empty site and leaves its own, so the defect is an antisite beside a vacancy of Cu. The distances that shorten by 0.4 Å or more, to under 3.6 Å, are 1 Cu–S from 5.73 to 2.28 Å and 2 Cu–S from 4.35 to 2.28 Å.", "It has a moment of 2.55 μB. This cell's electrons don't divide between the spins in whole numbers, as a lone defect's would, so its moment is unsure. The crystal's gap in r²SCAN is 2.28 eV, and the vacancy leaves 3.0 empty states about 0.2 eV above the valence band.", "A learned potential (PET-OMat) gave DFT its first guess, and found no other low minimum by pushing the atoms around this vacancy. Two further starting structures for DFT had a new bond between two of the vacancy's anions. Those gave no clearly lower form. The potential also relaxed nearby atoms of other elements into the empty site. Only its lowest result was a further starting structure for DFT, with one Cu moved in from 3.7 Å away. That led to the lowest form. No run began with a new bond between the anions around the site that the Cu left, which might lower the form with the moved Cu. A form with the site still empty could persist behind a barrier, which wasn't calculated. Such a search can miss a still lower form. Also relaxed: the same site from its first guess, 0.82 eV higher (its largest move is Cu's 0.12 Å); the same site from a starting structure with bonded anions, 1.70 eV higher (its largest move is S's 0.75 Å and its shortest new contact is S–S at 2.21 Å). Part of that comparison is only on the relaxation's coarser k-points."]}, "run_times": {"this_property": ["The learned potential PET-OMat, relaxations of a supercell with a vacancy (63 atoms, 1 defect position): 34 s on 16 vCPUs (AMD EPYC).", "r²SCAN relaxation in a fixed cell, 7 runs (63 atoms, 9 k-points): from 25 s (5 steps) to 3.1 min (spin-polarised, 3 steps) on 16 vCPUs, summing to 8.5 min.", "r²SCAN relaxation in a fixed cell, 2 runs (9 k-points, 4 steps): 2.0 min (64 atoms) and 3.9 min (63 atoms) on 4 vCPUs (Intel Xeon).", "r²SCAN single point, 12 runs (63 atoms, spin-polarised): from 29 s to 2.0 min (both of those: 9 k-points) on 16 vCPUs (AMD EPYC), summing to 13 min.", "r²SCAN single point, 11 runs: from 5 s (8 atoms, 72 k-points) to 17 min (63 atoms, 9 k-points, spin-polarised) on 4 vCPUs, summing to 65 min.", "Together these used 11 vCPU-hours.", "Its runs, timed or not, include those on the perfect crystal, but not any shared ones behind its element's energy.", "Besides those, the learned potential PET-OMat, relaxations with an atom of another element moved into the empty site: 5 min on 16 vCPUs (AMD EPYC), for 64 vacancies at once."]}}